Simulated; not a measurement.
{"formula": "LaVS3", "space_group": "Pnma", "property": "electric field gradients and quadrupole couplings", "method": {"name": "r²SCAN", "program": "dft", "known_error": "In our tests on 74 crystals, none a known magnet or with a U, 83 quadrupole couplings lay typically 10% from the measured ones, but small ones can be far off, and in four salts with nearly degenerate d orbitals Fe's Mössbauer splittings were mostly 1.6 to 3 times too large."}, "notes": ["The gradients are for atoms at rest. Vzz is the tensor's principal value of largest size. A coupling is the size of eQVzz/h, for the isotope's tabulated quadrupole moment Q (Stone, IAEA, INDC(NDS)-0833, 2021). A site's number counts its element's sites in the structure's order.", "The gradients are those of the magnetic state, whose order, uneven filling of the orbitals or slight distortion can give a site a gradient or an asymmetry that the structure's symmetry forbids. Where it makes a site's atoms differ, the largest is given. An NQR line leaves out the hyperfine field of that order, which would split it.", "The remaining notes are on the crystal's structure and ground state.", "r²SCAN can choose the wrong magnetic order, or give one to a crystal that really has none."], "caution": "Some of these results are doubtful; see the notes after them.", "values": {"sites": {"La": {"Vzz_1e21_V_per_m2": -2.48, "asymmetry": 0.9, "isotope": "139La", "quadrupole_coupling_size_MHz": 12.3, "highest_NQR_line_MHz": 2.41}, "V": {"Vzz_1e21_V_per_m2": 1.29, "asymmetry": 0.9, "Vzz_axis": "at 26° to its shortest bond (to S)", "isotope": "51V", "quadrupole_coupling_size_MHz": 1.62, "highest_NQR_line_MHz": 0.316}, "S1": {"Vzz_1e21_V_per_m2": -2.5, "asymmetry": 0.06, "isotope": "33S", "quadrupole_coupling_size_MHz": 4.2, "highest_NQR_line_MHz": 2.1}, "S2": {"Vzz_1e21_V_per_m2": -4.59, "asymmetry": 0.49, "isotope": "33S", "quadrupole_coupling_size_MHz": 7.7, "highest_NQR_line_MHz": 4.0}, "S3": {"Vzz_1e21_V_per_m2": -2.34, "asymmetry": 0.14, "isotope": "33S", "quadrupole_coupling_size_MHz": 3.93, "highest_NQR_line_MHz": 1.97}}}, "structure": {"cell": {"a": 7.829, "b": 3.833, "c": 13.278}, "sites": [["La", "4c", 0.0811, 0.25, 0.168], ["V", "4c", 0.361, 0.25, 0.9527], ["S", "4c", 0.2049, 0.25, 0.7912], ["S", "4c", 0.3298, 0.25, 0.5048], ["S", "4c", 0.4755, 0.25, 0.1126]], "relaxed_in": "r²SCAN", "starting_structure": "a calculated one from the Materials Project"}, "ground_state": {"method": "r²SCAN", "program": "dft", "energy_above_hull_meV_per_atom": 0, "magnetic_order": "ferromagnetic", "kind_of_order_is_decided_in_this_method": false}, "notes_on_the_results": {"notes": ["By Löwdin's projections, V's d orbitals hold 3.67 electrons, and dxy + dx²−y² − (dxz + dyz)/2 − dz² is +0.16, with z along the axis of Vzz. These counts move charge from anions to cations, so they compare only between sites with like neighbours, and to about 0.03 electron. A positive imbalance makes Vzz more positive, but uneven p orbitals, which aren't counted, often outweigh it.", "Where the asymmetry is near 1, Vzz's sign and axis say little.", "The remaining notes are on the crystal's structure and ground state.", "The magnetic order is undecided, since the lowest states are too close to rank with confidence.", "The gap depends on the order: in r²SCAN and on the same k-points, another state, with opposed spins and no net moment, has a gap that is 0.15 eV wider.", "Without a U, the gap in r²SCAN of a compound with moments on an open d shell can be several times too narrow."]}, "run_times": {"this_property": ["r²SCAN single point with electric field gradients (20 atoms, 120 k-points, spin-polarised): 31 s on 16 vCPUs (AMD EPYC).", "r²SCAN single point (20 atoms, 120 k-points, spin-polarised): 34 s on 16 vCPUs (AMD EPYC).", "Together these used 17 vCPU-minutes."]}}